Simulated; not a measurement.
{"formula": "RbBr", "space_group": "Pm-3m", "property": "Bader charges", "method": {"name": "r²SCAN+rVV10, with Bader's analysis of the density", "program": "our DFT code", "known_error": "In our tests on over 100 crystals, our DFT code's and VASP's mean charges of an element differed by 0.01 e in the median, and by about 0.3 e at most, in perchlorates, where our DFT code's match a calculation with all the electrons."}, "notes": ["A Bader charge is not an oxidation state: in a salt it's usually smaller, and in an alloy it also counts how the atoms share the space.", "Our own script averages the atoms' charges, and gives any maximum of the density on a bond between two like atoms of a non-metal or metalloid to those atoms.", "The remaining notes are on the crystal's structure and ground state.", "The gap of a halide in r²SCAN+rVV10 is typically 25 to 35% too narrow, by our tests."], "values": {"mean_charges_e": {"Rb": 0.83, "Br": -0.83}, "mean_basin_volumes_Å3": {"Rb": 27.5, "Br": 40.2}}, "structure": {"cell": {"a": 4.076}, "sites": [["Rb", "1a", 0, 0, 0], ["Br", "1b", 0.5, 0.5, 0.5]], "relaxed_in": "r²SCAN+rVV10", "starting_structure": "a calculated one from the Materials Project"}, "ground_state": {"method": "r²SCAN+rVV10", "program": "our DFT code", "energy_above_hull_meV_per_atom": 0, "magnetic_order": "none"}, "run_times": {"this_property": ["Our DFT code, r²SCAN+rVV10 single point with Bader charges (2 atoms, 9×9×9 k-mesh): 3 s on 4 vCPUs (AMD EPYC)."]}}